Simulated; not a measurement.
{"formula": "ZnBeSi2N4", "space_group": "I-4", "property": "point defect", "of": {"defect": "Zn on Be's site"}, "method": {"name": "r²SCAN supercell at one k-point, searched from several starting structures in PBEsol, corrected for its size, and set against HSE06's band edges", "program": "VASP 6.6.1, with our DFT code for the band edges and the permittivity, and pydefect 0.10.1 for the correction"}, "notes": ["Charges from +2 to −2 were calculated, in a supercell of 96 atoms whose images lie 9.9 Å apart. There, at one mean-value k-point, away from Γ, VASP relaxed 14 defect structures with PBEsol, and then, with r²SCAN, the best at each charge that the defect held. A relaxation stops, often at its first step in the second functional, once it is predicted to gain under 4 meV more in the first or 8 meV in the second, and that gain is counted. One that runs out of steps may have up to 50 meV left. The size correction (after Kumagai and Oba) uses a static permittivity of 8.7 to 9.1 by axis.", "Aligned by the mean electrostatic potential, HSE06's valence-band top lies 0.75 eV below r²SCAN's, and its conduction-band bottom 0.01 eV below r²SCAN's, whose gap is 4.04 eV with the supercell's settings. Unless it is said below, a deep level stays put while those edges move, so its depth changes by that edge's shift.", "An electron that might trap itself beside it wasn't sought. Only the nearest neighbours are listed, so longer bonds may be left out. HSE06 often makes so wide a gap too narrow, by a few tenths of an eV or, in the widest, by over 2 eV, so levels may lie further from one edge or both than is given, and one just inside the true gap may be missed. The edges' error also passes into the formation energies of charged states, and of those with a shallow or localised carrier.", "The remaining notes are on the crystal's structure and ground state.", "The gap in r²SCAN is typically 20 to 30% too narrow, by our tests."], "caution": "Some of these results are doubtful; see the notes after them.", "values": {"host_band_gap_eV": 4.79, "stable_charges": [0], "further_charges_may_be_stable": true, "transition_levels": [], "formation_energy_with_fermi_level_at_valence_band_top_eV": {"0": 0.0}, "formation_energy_with_fermi_level_in_mid_gap_eV": 0.0, "growth_for_these_energies": {"favours_the_defect": "most", "chemical_potentials_from_elements_at_0_K_eV": {"Zn": 0.0, "Be": -1.73}, "in_equilibrium_with": ["the phases into which the crystal would decompose, in its place", "solid BeSiN₂ from the Materials Project", "solid ZnSiN₂ from the Materials Project"]}}, "structure": {"cell": {"a": 4.24, "c": 8.256}, "sites": [["Zn", "2a", 0, 0, 0], ["Be", "2c", 0, 0.5, 0.25], ["Si", "2b", 0, 0, 0.5], ["Si", "2d", 0, 0.5, 0.75], ["N", "8g", 0.219, 0.2311, 0.6336]], "relaxed_in": "r²SCAN", "starting_structure": "a calculated one from the Open Quantum Materials Database"}, "ground_state": {"method": "r²SCAN", "program": "our DFT code", "energy_above_hull_meV_per_atom": 51, "magnetic_order": "none"}, "notes_on_the_results": {"notes": ["At a charge of 0, it has 4 N at 2.00 Å, where Be had 4 N at 1.82 Å. At a charge of +1 the defect has the localised hole. 25% of its orbital is on one N, with 19% in all on two more N and 21% in all on two Zn nearby. The first N's 2 bonds to Si, of 1.72 Å, lengthen by 0.04 Å, and its 2 bonds to Zn, of 1.98 Å, lengthen by 0.02 Å.", "These energies put the crystal 51 meV per atom above its competing phases of other formulas, so it is taken as level with them, which narrows the chemical potentials' range or fixes them.", "The following capture's numbers are only for information, and aren't settled, since the energy of one of its two charges isn't. At a charge of +1 the defect can capture an electron from the conduction-band bottom, which frees 4.50 eV. The atoms then move, by 0.8 amu^½ Å in mass-weighted distance, and give 0.49 eV to phonons, so the emission peaks at 4.00 eV. Of that relaxation, 0.19 eV is the correction for the cell's size, mostly for the ions' polarisation beyond it. The motion and its forces are only those within the cell. By the forces that set off that motion, the phonons' mean energy is 92 meV, and so the Huang–Rhys factor is 5.4. That makes the band 0.50 eV wide at half its height in the cold, and 0.52 eV at 300 K. The two states' parabolas cross 8.1 eV up, which is the classical barrier to capture without light. Any error in HSE06's gap passes into these energies.", "At a charge of +1 no opposite charge draws the hole, and the perfect crystal may trap one about as deeply, as it did in about half of our other such cases. So that charge's energy and levels aren't settled. Whether a charge more positive than 0 is stable isn't known, since that turns on an energy that this method can't give.", "These numbers aren't settled, and are only for information. With the Fermi level at the valence-band top, the formation energy came out at −0.29 eV at a charge of +1. A localised carrier's energy is from an orbital of the distorted cell without it, and moves with its band edge from r²SCAN to HSE06. Counted from the valence-band top, the runs put the level (+1/0) at 0.29 eV.", "N₂ is taken as no richer than at 1000 K and 1 bar, and all else is at 0 K. No growth is in equilibrium with so unstable a crystal. Its own atoms' chemical potentials are on average 0.05 eV higher than those that are used, and one element's may be many times that, which would shift the formation energies, but not the levels."], "on_the_method": {"known_error": "This sort of defect wasn't checked systematically, but donors' levels deeper than 0.1 eV were 0.4 eV from measured ones on average, and anion vacancies' 0.6 eV; formation energies were 0.5 eV off for Schottky and Frenkel pairs, nearly all in halides, and a like calculation of neutral oxygen vacancies was 0.8 eV off."}}, "run_times": {"this_property": ["Our DFT code, r²SCAN single point (8 atoms, 128 k-points): 6 s on 4 vCPUs (Intel Xeon Platinum 8259CL).", "Our DFT code, HSE06 single point with band energies (8 atoms, 75 k-points, bands at 3 k-points): 19 s on 16 vCPUs (AMD EPYC).", "Our DFT code, r²SCAN single point with band energies (8 atoms, 245 k-points, bands at 4 k-points): 7 s on 4 vCPUs (AMD EPYC).", "Our DFT code, r²SCAN DFPT Γ-point phonons, permittivity and Born charges with their ground state (8 atoms, 128 k-points, further k-points of its own for the field's response): 12 s on 16 vCPUs (AMD EPYC).", "pydefect, finite-size charge corrections, 15 runs: 2 to 4 s each on 4 vCPUs, summing to 44 s.", "Its runs, timed or not, include those on the perfect crystal, and any on an element, but not those behind its hull of competing phases."]}}